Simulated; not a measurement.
{"formula": "Pb3SnBr6Cl2", "space_group": "C2/m", "property": "relaxed structure and formation energy", "method": {"name": "r²SCAN+rVV10", "program": "dft"}, "notes": ["A learned potential took the relaxation's first steps, and DFT finished it. No distortion of lower symmetry was looked for, except any that an order of spins or orbitals brings, so the crystal may be unstable against one.", "The values with spin–orbit coupling rest on a further run, with no atom moved. All the others leave it out. In our tests on four compounds of Pb, formation energies lay 0.12 eV per atom below measured enthalpies on average without the coupling, and 0.03 below with it.", "The hull is built from a list of measured and predicted phases of these elements, in the same method. Most of those were relaxed by a learned potential and then loosely by DFT, which in a few left the potential's cell as it was.", "Without spin–orbit coupling, which lowers free atoms of Tl, Pb, Bi and Po, the cohesive energy is too high.", "A label such as Pb1 counts that element's sites, in the structure's order.", "Our list of phases has no other structure of this formula, so none was compared.", "Without spin–orbit coupling, the gap in r²SCAN+rVV10 of a halide of Tl or Pb is typically about 10% too narrow.", "With spin–orbit coupling a gap in r²SCAN+rVV10 is usually too narrow, so it needn't be nearer the real one than the gap without."], "values": {"formation_energy_eV_per_atom": -1.039, "energy_above_hull_meV_per_atom": 72, "cohesive_energy_eV_per_atom": 3.06, "band_gap_eV": 2.36, "gap_is_direct": false, "least_direct_gap_eV": 2.6, "density_g_per_cm3": 5.19, "volume_Å3_per_atom": 34.43, "magnetic_order": "none", "formation_energy_with_spin_orbit_eV_per_atom": -0.963, "band_gap_with_spin_orbit_eV": 1.74, "least_direct_gap_with_spin_orbit_eV": 1.95, "dimensions_of_bonding": 3, "is_polar": false, "nearest_neighbours_Å": {"Pb–Cl": 2.9, "Sn–Br": 2.97}, "neighbours": {"Pb1": "2 Cl at 2.90 Å and 4 Br at 3.02 Å [PbCl₂Br₄ octahedron, angles 85 to 95°]", "Pb2": "2 Cl at 2.91 Å and 4 Br (2 at 3.02 and 2 at 3.03 Å) [PbCl₂Br₄ octahedron, angles 86 to 94°]", "Sn": "6 Br (4 at 2.97 and 2 at 2.98 Å) [SnBr₆ octahedron]", "Br1": "1 Sn at 2.98 Å and 2 Pb at 3.03 Å", "Br2": "1 Sn at 2.97 Å and 2 Pb at 3.02 Å", "Cl": "3 Pb (1 at 2.90 and 2 at 2.91 Å)"}, "lowest_mixture_of_other_formulas": [{"formula": "PbBrCl", "space_group": "Pnma", "share_of_atoms": 0.5, "formation_energy_eV_per_atom": -1.278, "structure_is_from": "the Materials Project"}, {"formula": "PbBr2", "space_group": "Pnma", "share_of_atoms": 0.25, "formation_energy_eV_per_atom": -1.055, "structure_is_from": "the Materials Project"}, {"formula": "SnBr2", "space_group": "Pnma", "share_of_atoms": 0.25, "formation_energy_eV_per_atom": -0.832, "structure_is_from": "the Materials Project"}], "energy_above_that_mixture_meV_per_atom": 72}, "structure": {"cell": {"a": 14.721, "b": 8.697, "c": 6.464, "beta": 93.2}, "sites": [["Pb", "2a", 0, 0, 0], ["Pb", "4f", 0.25, 0.25, 0.5], ["Sn", "2d", 0, 0.5, 0.5], ["Br", "4i", 0.3403, 0, 0.7642], ["Br", "8j", 0.0867, 0.2545, 0.7622], ["Cl", "4i", 0.168, 0, 0.2567]], "relaxed_in": "r²SCAN+rVV10", "before_relaxation": {"source": "a calculated one from the Alexandria database", "space_group": "C2/m", "cell": {"a": 14.986, "b": 8.806, "c": 6.628, "beta": 93.08}, "sites": [["Pb", "2a", 0, 0, 0], ["Pb", "4f", 0.25, 0.25, 0.5], ["Sn", "2d", 0, 0.5, 0.5], ["Br", "4i", 0.3403, 0, 0.7549], ["Br", "8j", 0.0865, 0.2544, 0.7593], ["Cl", "4i", 0.1653, 0, 0.2633]]}}, "notes_on_the_results": {"notes": ["Through its 4 Br and 2 Cl, Pb1 shares corners with 8 Pb (Pb–Cl/Br–Pb 129 to 130°) and 4 Sn. Through its 4 Br and 2 Cl, Pb2 shares edges with 2 Pb and 2 Sn, and corners with 4 Pb (Pb–Cl/Br–Pb 129 to 130°). Through its 6 Br, Sn shares edges with 4 Pb, and corners with 4 Pb.", "The formation energy is relative to fcc Pb, grey Sn, solid Br₂ and Cl₂ molecules.", "No moments survive from a start with parallel spins.", "The band gap is indirect, from the zone-boundary point k = (1, 0, 0) to Γ. The least direct gap lies at Γ. Here k is in the reciprocal axes of the conventional cell."], "on_the_method": {"known_error": "On compounds with a large volume per atom in our tests, it missed measured formation enthalpies by 0.06 eV per atom and volumes by 1.7% on average. Its competing phases and elements may have used any of our builds. Put on one zero, their energies agreed within 0.13 meV per atom in nine of ten, but about one magnetic run in fifty ended in another state."}}, "run_times": {"relaxation_and_ground_state": ["The learned potential PET-MAD, first guess at the structure, which DFT may not use (12 atoms): 8 s on 4 vCPUs (AMD EPYC).", "r²SCAN+rVV10 single point, 2 runs (12 atoms): 9 s (18 k-points) and 23 s (24 k-points, spin-polarised) on 4 vCPUs (Intel Xeon).", "r²SCAN+rVV10 single point (12 atoms, 105 k-points): 12 s on 16 vCPUs (Intel Xeon).", "r²SCAN+rVV10 relaxation (12 atoms, 24 k-points, 7 steps): 25 s on 16 vCPUs (Intel Xeon).", "r²SCAN+rVV10 single point with band energies, 2 runs (12 atoms, 24 k-points): 13 s (bands at 30 k-points) and 24 s (bands at 79 k-points) on 16 vCPUs (Intel Xeon).", "r²SCAN+rVV10 single point with band energies (12 atoms, 24 k-points, bands at 15 k-points): 11 s on 4 vCPUs (Intel Xeon).", "r²SCAN+rVV10+SOC single point with band energies, 2 runs (12 atoms, 18 k-points): 8 s (bands at 11 k-points) and 20 s (with a search for the band edges over many further k-points) on 16 vCPUs (Intel Xeon).", "Together these used 31 vCPU-minutes."]}}